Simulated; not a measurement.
{"title": "HCl splitting its H–Cl bond, from starts over SnF and O, on fluorinated rutile SnO₂(110), with 4.7 terminal F and 4.7 bridging F per nm²", "sort": "a cation's further halogenation", "process": "chemical etching, by neutral molecules or atoms in a vacuum, with no ions, light or solvent", "equation": "*SnF + HCl(g) → *SnF–Cl + H (on 1 F)", "notation": "A star marks an atom that is bound to the rest of the solid, a dot a dangling bond, and (g) one molecule or atom in the gas. A cation is written with every halogen that touches it, shared ones included, and without its other anions, so that isn't its valence.", "surface": "fluorinated rutile SnO₂(110), with 4.7 terminal F and 4.7 bridging F per nm².", "molecules": ["HCl, hydrogen chloride"], "series": [{"series": "A molecule parts over two of the surface's atoms (the proton's relay: none; the surface: fluorinated rutile SnO₂(110), with 4.7 terminal F and 4.7 bridging F per nm²; the site: 1; the cation's halogens: F; the atoms to which its halves are drawn: Sn and O)", "what_changes": "the etchant", "here": "HCl"}, {"series": "A molecule parts over two of the surface's atoms (the etchant: HCl; the proton's relay: none; the cation's halogens: F; the atoms to which its halves are drawn: a cation and O)", "what_changes": "the surface and its site", "here": "fluorinated rutile SnO₂(110), with 4.7 terminal F and 4.7 bridging F per nm²; site 1, Sn and O"}], "method": {"slab": "The slab was cut from the bulk crystal, with 4 trilayers, of which the lowest 2 are held. Some of the top layer's O were each exchanged for two F, at places that were sought with the learned potential PET-MAD and ranked in r²SCAN+rVV10. Its back has the same ending, which is held too. For this record DFT relaxed all but the 78 held atoms of the slab's 156 (Sn₄₈O₈₄F₂₄), in a periodic cell of 11.71 by 11.71 Å at 70° (1.29 nm²) that is 30 Å high.", "dft": "Plane-wave PAW DFT, with a cutoff of 570 eV (around which the plane waves fade out), the Γ point alone, Gaussian smearing of 0.01 eV and a dipole correction. Each gas is one molecule in a box, at the same cutoff. Structures were converged on r²SCAN+rVV10's own forces, to 0.03 eV/Å unless a doubt says otherwise, by our optimiser, in which a learned potential only chooses the next point. Each energy is then a single point with a search for lower electronic states, magnetic ones included. The values in HSE06-D3(BJ), rev-vdW-DF2 and RPBE are such single points on r²SCAN+rVV10's structures, and not those methods' own minima or saddles. RPBE has no dispersion term, so can put a state that dispersion binds, as it does a large adsorbed molecule, far too high.", "search": "Paths were searched with the potential PET-MAD (PET-MAD-S 1.6, learned from r²SCAN without spin), with D3(BJ) added. From 5 choices of reacting atoms it relaxed 113 poses with the bonds half made, tried to climb from 9 of them to saddles, and drove the bonds from 10 other starts, and found 12 paths, repeats included. 5 of the lowest paths were then tried in DFT. The record gives one that runs downhill from the gas if there is one, and otherwise the lowest, preferring those without side reactions. Each saddle has a negative curvature in DFT, and was followed down on both sides. A lower path, or another reaction altogether, may exist. Any barrier between the gas and the path's start wasn't searched for in DFT. Beside those counts, a second search from 22 new starts, with another learned potential, offered DFT two further paths. The path that is given came from it.", "zero_point_terms": "They are harmonic, from the vibrations of 12 atoms at and around the reacting bonds, with all the others held.", "warnings": "The optimiser's points go through the program's interface for dynamics, which can warn of a trajectory's energy whenever the search jumps to an unrelated structure. A real change of electronic state at a given structure shows against its single point, and is then listed as a doubt."}, "known_errors": ["This sort of step hasn't been checked against measurements. Where 17 saddles from the same search were set against experiments, mostly for small molecules on silicon and metals, r²SCAN+rVV10's energy from the gas was off by 0.38 eV on average (70% of their mean size), and too low in 16.", "In a random 44 steps with a whole barrier, a harder search from another seed moved that by a mean 0.04 eV (3%), and lowered no highest saddle by over 0.05 eV, but in two it found only a barrier 0.3 or 0.5 eV (5 or 48%) higher. Of eight with a partial or stray path, it lowered one by 1.05 eV (75% of those barriers' mean). Of 11 with no barrier, it gave a saddle in one. ", "Energies are electronic ones, extrapolated to no smearing, with no zero-point, thermal or entropy terms and no spin–orbit coupling. They hold for this slab and coverage, and the slab's size wasn't varied for this case."], "doubts": ["Binding on this face changes with the number of layers. On the bare slab, split water is bound about 0.1 eV (6%) more weakly than with five or six.", "Some of these results are doubtful; see the notes after them."], "reacting_bonds": {"mechanism_searched": "The molecule's Cl goes to Sn. Its H is drawn towards O, but may end elsewhere.", "site_and_mechanism": "over two bonded atoms", "bonds_to_form": ["Sn139–Cl157"], "bonds_to_break": ["Cl157–H158"], "pairs_that_the_search_drew_together": ["O121–H158"], "bonds_free_to_break_or_stay": ["Sn139–O121"]}, "outcome": "One saddle was found on the path. The reacting atom loses a halogen on the way, so the path doesn't end in the named product.", "values": [{"quantity": "barrier, on a path to another product", "definition": "The energy of the saddle less that of the path's start.", "eV": {"r²SCAN+rVV10": 1.09, "HSE06-D3(BJ)": 1.29, "rev-vdW-DF2": 1.03, "RPBE": 1.45}, "agreement": "The slab's 3 methods with dispersion span 0.26 eV, or 24% of r²SCAN+rVV10's value.", "zero_point_term_to_add_eV": {"r²SCAN+rVV10": 0.0}}, {"quantity": "saddle's energy from the gas, on a path to another product", "definition": "The energy of the saddle less that of the reactants apart. It's negative where the saddle lies below the gas's level.", "eV": {"r²SCAN+rVV10": 0.75, "HSE06-D3(BJ)": 0.96, "rev-vdW-DF2": 0.74, "RPBE": 1.47}, "agreement": "The slab's 3 methods with dispersion agree on the sign, and span 0.22 eV, or 29% of r²SCAN+rVV10's value. RPBE, without dispersion, has the same sign as r²SCAN+rVV10.", "zero_point_term_to_add_eV": {"r²SCAN+rVV10": 0.04}}, {"quantity": "reverse barrier, with further reactions", "definition": "The energy of the saddle less that of the path's end. It isn't that of the equation as written, since other bonds have changed too (in the path's end, Sn139–F151 parted).", "eV": {"r²SCAN+rVV10": 0.49, "HSE06-D3(BJ)": 0.65, "rev-vdW-DF2": 0.4, "RPBE": 0.48}, "agreement": "The slab's 3 methods with dispersion span 0.25 eV, or 51% of r²SCAN+rVV10's value.", "zero_point_term_to_add_eV": {"r²SCAN+rVV10": -0.06}}, {"quantity": "adsorption energy", "definition": "The energy of the path's start less that of the reactants apart. It's negative where the gas binds, before it reacts. Only places near the reacting sites were searched.", "eV": {"r²SCAN+rVV10": -0.34, "HSE06-D3(BJ)": -0.33, "rev-vdW-DF2": -0.29, "RPBE": 0.02}, "agreement": "The slab's 3 methods with dispersion agree on the sign, and span 0.05 eV, or 15% of r²SCAN+rVV10's value.", "zero_point_term_to_add_eV": {"r²SCAN+rVV10": 0.04}}, {"quantity": "reaction energy, with further reactions", "definition": "The energy of the path's end less that of the reactants apart. It's negative where the step releases energy. The product is the minimum in which this path ends, and may not be the lowest. It isn't that of the equation as written, since other bonds have changed too (in the path's end, Sn139–F151 parted).", "eV": {"r²SCAN+rVV10": 0.26, "HSE06-D3(BJ)": 0.31, "rev-vdW-DF2": 0.34, "RPBE": 0.99}, "agreement": "The slab's 3 methods with dispersion agree on the sign, and span 0.08 eV, or 31% of r²SCAN+rVV10's value. RPBE, without dispersion, has the same sign as r²SCAN+rVV10.", "zero_point_term_to_add_eV": {"r²SCAN+rVV10": 0.1}}, {"quantity": "reaction energy to the lowest product found", "definition": "The energy of the same bond's splitting, to the lowest product of a separate search over sites and conformers, which a learned potential proposed and DFT relaxed. No path to that product was calculated. This case's series take this value. Its route or site: over two bonded atoms. In it O123 is bonded to H158, Sn133, Sn140 and Sn139; Sn139 is bonded to O131, O127, O121, O109, F151, Cl157 and O123; Cl157 is bonded to Sn139; H158 is bonded to O123. The lowest product also has Sn136–F151 formed, which its energy includes.", "eV": {"r²SCAN+rVV10": 1.01, "HSE06-D3(BJ)": 1.13, "rev-vdW-DF2": 1.13, "RPBE": 2.0}, "agreement": "The slab's 3 methods with dispersion agree on the sign, and span 0.12 eV, or 12% of r²SCAN+rVV10's value. RPBE, without dispersion, has the same sign as r²SCAN+rVV10."}], "notes": ["No rate is given, since the barrier or the vibrations that were calculated don't support one."], "states": {"about": "All of these are r²SCAN+rVV10's, unless a key names another method. An atom's number is its place in the cell, and a bonded neighbour is any atom within about 1.3 times the sum of the covalent radii, which at a saddle can be a mere contact. Energies count from the surface before the step, with any arriving gas far away. An imaginary wavenumber is from DFT's curvature along a direction that the optimiser's model gave, so its size is a lower limit. Stiff vibrations are the harmonic ones above 1300 cm⁻¹, of the atoms around the reacting bonds alone. A slab's gap and edges are those of the whole thin slab at its k-points, surface states and underside included, so they aren't the material's own. Where a molecule has no bound empty level, its LUMO is a state of its box. The dipole is the whole cell's, and is positive where its positive end is on top.", "in_order": [{"state": "the surface before the step", "is": "a minimum", "lengths_Å": {"Sn139–O121": 2.09}, "bonded_neighbours_Å": {"O121": "Sn135 2.02, Sn139 2.09, Sn144 2.09", "Sn139": "F151 1.90, O109 2.09, O123 2.09, O131 2.09, O121 2.09, O127 2.09"}, "bader_charges_e": {"O121": -1.3, "Sn139": 2.66}, "gap_eV": {"r²SCAN+rVV10": 2.17, "HSE06-D3(BJ)": 3.29}, "band_edges_from_the_vacuum_eV": {"r²SCAN+rVV10": {"highest_filled": -9.93, "lowest_empty": -7.76}, "HSE06-D3(BJ)": {"highest_filled": -10.93, "lowest_empty": -7.64}}, "dipole_e_Å": -0.01}, {"state": "the arriving gas", "is": "a molecule of HCl", "lengths_Å": {"Cl157–H158": 1.28}, "stiff_vibrations_per_cm": [2973], "bonded_neighbours_Å": {"Cl157": "H158 1.28", "H158": "Cl157 1.28"}, "bader_charges_e": {"Cl157": -0.29, "H158": 0.29}, "homo_lumo_gap_eV": {"r²SCAN+rVV10": 7.77, "HSE06-D3(BJ)": 8.29}}, {"state": "the path's start", "is": "a minimum", "energy_eV": -0.34, "lengths_Å": {"Sn139–Cl157": 4.55, "Cl157–H158": 1.29, "O121–H158": 3.23, "Sn139–O121": 2.09}, "stiff_vibrations_per_cm": [2816], "bonded_neighbours_Å": {"O121": "Sn135 2.02, Sn144 2.09, Sn139 2.09", "Sn139": "F151 1.90, O109 2.08, O123 2.09, O127 2.09, O121 2.09, O131 2.09", "Cl157": "H158 1.29", "H158": "Cl157 1.29"}, "bader_charges_e": {"O121": -1.3, "Sn139": 2.65, "Cl157": -0.32, "H158": 0.36, "sum over the atoms from the gas": 0.03}, "gap_eV": {"r²SCAN+rVV10": 0.79, "HSE06-D3(BJ)": 1.56}, "dipole_e_Å": -0.05}, {"state": "the saddle", "is": "a saddle", "energy_eV": 0.75, "lengths_Å": {"Sn139–Cl157": 2.7, "Cl157–H158": 1.39, "O121–H158": 2.65, "Sn139–O121": 2.17}, "angles_deg": {"H158–Cl157–Sn139": 89, "O121–Sn139–Cl157": 75}, "imaginary_wavenumber_per_cm": 78, "stiff_vibrations_per_cm": [1720], "bonded_neighbours_Å": {"O121": "Sn135 2.04, Sn144 2.08, Sn139 2.17", "Sn139": "F151 2.08, O123 2.09, O131 2.09, O109 2.13, O127 2.13, O121 2.17, Cl157 2.70", "Cl157": "H158 1.39, Sn139 2.70", "H158": "Cl157 1.39"}, "bader_charges_e": {"O121": -1.29, "Sn139": 2.58, "Cl157": -0.41, "H158": 0.5, "sum over the atoms from the gas": 0.09}, "gap_eV": {"r²SCAN+rVV10": 2.04, "HSE06-D3(BJ)": 3.09}, "dipole_e_Å": 0.46, "other_bonds_since_the_reactants": "Sn134–F151 formed"}, {"state": "the path's end", "is": "a minimum", "energy_eV": 0.26, "lengths_Å": {"Sn139–Cl157": 2.42, "Cl157–H158": 1.75, "O121–H158": 2.7, "Sn139–O121": 2.1}, "stiff_vibrations_per_cm": [2089], "bonded_neighbours_Å": {"O121": "Sn135 2.04, Sn144 2.08, Sn139 2.10", "Sn139": "O127 2.03, O109 2.07, O123 2.08, O121 2.10, O131 2.11, Cl157 2.42", "Cl157": "Sn139 2.42", "H158": "F156 1.04"}, "bader_charges_e": {"O121": -1.3, "Sn139": 2.53, "Cl157": -0.51, "H158": 0.67, "sum over the atoms from the gas": 0.16}, "gap_eV": {"r²SCAN+rVV10": 2.07, "HSE06-D3(BJ)": 3.14}, "dipole_e_Å": 0.28, "other_bonds_since_the_reactants": "Sn134–F151 and F156–H158 formed, and Sn139–F151 parted"}]}, "structures": {"about": "Positions in Å of the reacting groups and the atoms that hold them, with the vacuum along +z. The minima and saddles are r²SCAN+rVV10's. The slab is periodic in its plane, so two bonded atoms may be printed a cell apart.", "the path's start": "O109 7.17 0.92 16.06; O121 9.24 0.74 18.07; O123 6.62 -1.09 18.05; O127 5.08 1.10 18.03; O131 7.71 2.94 18.03; Sn135 10.39 -0.91 17.98; Sn139 7.16 0.92 18.15; Sn144 9.78 2.76 18.14; F151 7.14 0.98 20.05; F156 9.76 2.75 20.06; Cl157 9.85 0.03 21.70; H158 9.62 1.21 21.24", "the saddle": "O109 7.20 0.92 16.08; O121 9.18 0.78 18.06; O123 6.63 -1.05 18.15; O127 5.00 0.98 17.54; O131 7.71 2.98 18.10; Sn135 10.37 -0.87 17.93; Sn139 7.02 1.01 18.20; Sn144 9.77 2.77 18.10; F151 5.73 1.98 19.51; F156 9.70 2.64 20.08; Cl157 7.86 0.66 20.74; H158 8.81 1.65 20.53", "the path's end": "O109 7.20 0.90 16.04; O121 9.24 0.77 18.06; O123 6.65 -1.10 18.06; O127 5.13 1.05 17.89; O131 7.71 2.95 18.04; Sn135 10.39 -0.92 17.94; Sn139 7.15 0.91 18.11; Sn144 9.75 2.79 18.02; F151 4.35 2.13 20.11; F156 9.58 2.64 20.14; Cl157 7.34 1.03 20.52; H158 8.76 2.05 20.39"}, "notes_on_the_results": {"doubts": ["By the path's end, Sn139–F151 parted too. The search didn't ask for that, and the energies include it."]}, "run_times": ["search for the step's paths with the learned potential PET-MAD and D3(BJ) (158 atoms): 2,614 s on 16 vCPUs (Intel Xeon).", "starts for a second search with the learned potential PET-MAD and D3(BJ) (158 atoms): 372 s on 8 vCPUs (Intel Xeon).", "searches for saddles and their ends with a learned potential, and not DFT (158 atoms): 51 s on one shared H100.", "single points on a second search's paths with the learned potential PET-MAD and D3(BJ) (158 atoms): 86 s on 4 vCPUs (AMD EPYC).", "r²SCAN+rVV10 relaxation, with the learned potential PET-MAD choosing the steps, 5 runs (156 to 158 atoms): 98 to 174 s each on 16 vCPUs (AMD EPYC, Intel Xeon).", "r²SCAN+rVV10 single point, with a search for lower electronic states, 8 runs (156 to 158 atoms): 105 to 619 s each on 16 vCPUs (AMD EPYC, AMD EPYC 9755, Intel Xeon, Intel Xeon 6975P-C).", "r²SCAN+rVV10 relaxation of a molecule in the DFT code, with the learned potential PET-MAD choosing the steps (2 atoms): 14 s on 8 vCPUs (AMD EPYC).", "r²SCAN+rVV10 single point of a molecule in the DFT code, with a search for lower electronic states (2 atoms): 14 s on 8 vCPUs (AMD EPYC).", "r²SCAN+rVV10 search for saddles and their ends in the DFT code, with the learned potential PET-MAD choosing the steps, 2 runs (158 atoms): 871 to 2,767 s each on 16 vCPUs (AMD EPYC, Intel Xeon).", "search for the lowest product with the learned potential PET-MAD and D3(BJ) (158 atoms): 462 s on 16 vCPUs (Intel Xeon).", "rev-vdW-DF2 single point, with a search for lower electronic states, 2 runs (156 to 158 atoms): 90 to 134 s each on 16 vCPUs (Intel Xeon).", "RPBE single point, with a search for lower electronic states, 2 runs (156 to 158 atoms): 57 to 194 s each on 16 vCPUs (Intel Xeon).", "HSE06-D3(BJ) single point, with a search for lower electronic states, 2 runs (156 to 158 atoms): 466 to 478 s each on 16 vCPUs (Intel Xeon).", "ωB97M-V single point, with a search for lower electronic states (158 atoms): 1,772 s on 16 vCPUs (AMD EPYC).", "rev-vdW-DF2 single point of a molecule in the DFT code, with a search for lower electronic states (2 atoms): 11 s on 8 vCPUs (AMD EPYC).", "RPBE single point of a molecule in the DFT code, with a search for lower electronic states (2 atoms): 6 s on 8 vCPUs (AMD EPYC).", "HSE06-D3(BJ) single point of a molecule in the DFT code, with a search for lower electronic states (2 atoms): 11 s on 8 vCPUs (AMD EPYC).", "rev-vdW-DF2 single points on 3 structures in the DFT code, with a search for lower electronic states (158 atoms): 359 s on 16 vCPUs (Intel Xeon 6975P-C).", "RPBE single points on 3 structures in the DFT code, with a search for lower electronic states (158 atoms): 215 s on 16 vCPUs (AMD EPYC).", "HSE06-D3(BJ) single points on 3 structures in the DFT code, with a search for lower electronic states (158 atoms): 1,240 s on 16 vCPUs (AMD EPYC).", "r²SCAN+rVV10 force constants by finite differences in the DFT code, 4 runs (156 to 158 atoms): 910 to 1,699 s each on 16 vCPUs (AMD EPYC 9755, Intel Xeon 6975P-C).", "r²SCAN+rVV10 force constants by finite differences in the DFT code (2 atoms): 23 s on 8 vCPUs (AMD EPYC)."]}